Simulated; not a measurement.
{"series": "cyclo[CCCHCHCH]* → CHCHCHCC* on RuAl(100)", "what_changes": "the layer that covers the face", "about": "These values are gathered from the members' own records, and the series may have further members that aren't given here. A pair of members is compared in the methods that have both. The methods disagree on it if two put it in opposite orders, each by more than any stated margin, and it's otherwise too close to tell if one is within that margin. Signs are counted likewise. A percentage is null where the mean size is within the margin. Agreement between methods doesn't show that they're right.", "quantities": [{"quantity": "the top above the reactants, in eV", "methods_and_checks": ["Plane-wave PAW DFT. rev-vdW-DF2 made the structures and vibrations, from starts that learned potentials proposed, and r²SCAN+rVV10, optB88-vdW and RPBE are single points on those structures. optB88-vdW is close kin to rev-vdW-DF2, so their agreement shows little. RPBE has no dispersion, so it binds large fragments too weakly, to the slab and to each other. A star marks what is adsorbed. Energies are electronic, with no zero-point energy unless they say so. PET-MAD ran with D3 dispersion. A covered cell keeps its whole layer, and no barrier to getting through that is counted. Against 15 barriers of small molecules on Ru, Rh, Ir and NiAl, derived from measurements (three are those of functionals that match molecular beams, one of them RPBE), the mean absolute error was 0.41 eV (46% of the mean size) in rev-vdW-DF2, 0.50 (55%) in r²SCAN+rVV10, 0.35 (39%) in optB88-vdW and 0.16 (18%) in RPBE. On average rev-vdW-DF2 put the 7 from the gas 0.56 eV (77%) too low, the 5 splittings on the surface 0.29 eV (31%) too low and the 3 recombinations 0.28 eV (22%) too high. In rev-vdW-DF2, 29 differences between them of over 0.2 eV (0.87 on average) were 58% off, and 86% had the right sign. So rev-vdW-DF2 missed our pass mark (0.2 eV and 25%, with differences under 50% off and 85% right in sign). RPBE met it. Trends between faces are barely tested. No measured case had a halogen, a precursor or a large ligand, or was on Mo or a silicide. That check is of clean faces. Among spectators only two values were checked, water's binding among O on Ru and CO's barrier to burning among O on Rh (with 0.44 of a layer, against the measured 0.5), and the mean absolute error was 0.18 eV (20% of the mean size) in rev-vdW-DF2, 0.33 (37%) in r²SCAN+rVV10, 0.18 (21%) in optB88-vdW and 0.27 (30%) in RPBE. These are too few for a pass."], "members": [{"member": "none", "rev-vdW-DF2": 1.8, "r²SCAN+rVV10": 1.89, "optB88-vdW": 1.77, "RPBE": 1.8}, {"member": "Cl*, 6 in the cell, or 5.6 a nm²", "note": "Its own record lists doubts. ", "rev-vdW-DF2": 1.71, "r²SCAN+rVV10": 1.84, "optB88-vdW": 1.66, "RPBE": 1.59}], "agreement": {"margin": 0.05, "all methods but RPBE": {"on_each_member's_sign": {"agree": 2, "disagree": 0}, "on_each_pair's_order": {"agree": 0, "disagree": 0, "too_close_to_tell": 1}}, "all methods": {"on_each_member's_sign": {"agree": 2, "disagree": 0}, "on_each_pair's_order": {"agree": 0, "disagree": 0, "too_close_to_tell": 1}}, "r²SCAN+rVV10 against rev-vdW-DF2": {"on_each_member's_sign": {"agree": 2, "disagree": 0}, "on_each_pair's_order": {"agree": 0, "disagree": 0, "too_close_to_tell": 1}, "mean_difference": 0.11, "mean_absolute_difference_as_percent_of_the_mean_size": 6.3, "mean_absolute_difference_in_changes_between_members_as_percent_of_their_mean_size": 44.4}, "optB88-vdW against rev-vdW-DF2": {"on_each_member's_sign": {"agree": 2, "disagree": 0}, "on_each_pair's_order": {"agree": 1, "disagree": 0}, "mean_difference": -0.04, "mean_absolute_difference_as_percent_of_the_mean_size": 2.3, "mean_absolute_difference_in_changes_between_members_as_percent_of_their_mean_size": 22.2}, "RPBE against rev-vdW-DF2": {"on_each_member's_sign": {"agree": 2, "disagree": 0}, "on_each_pair's_order": {"agree": 1, "disagree": 0}, "mean_difference": -0.06, "mean_absolute_difference_as_percent_of_the_mean_size": 3.4, "mean_absolute_difference_in_changes_between_members_as_percent_of_their_mean_size": 133.3}}}]}